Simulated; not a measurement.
{"formula": "MgTiRhGa", "space_group": "F-43m", "property": "lattice thermal conductivity", "of": {"temperature_K": 600}, "method": {"name": "the phonons' Boltzmann equation with three-phonon, four-phonon and isotope scattering, and wave-like tunnelling between branches, on forces from r²SCAN", "program": "Our DFT code, phono3py 4.13 and FourPhonon 1.3, with our own scripts for the force constants", "known_error": "In our test of r²SCAN near 300 K on 44 crystals that are bonded in three dimensions, it lay typically 13% above single crystals' measured values and 50% above polycrystals', and one in ten was off by a factor of 2."}, "notes": ["The crystal is taken as perfectly ordered, and any mixing of its elements on one kind of site, as in a solid solution, would usually lower the conductivity, and greatly if their masses differ widely.", "The conductivity is a mean over directions, for the perfect lattice as it is at 0 K, whether or not that survives to this temperature.", "The force constants were fitted to the forces in 84 randomly displaced supercells, with Born charges found by perturbation theory in our DFT code with r²SCAN.", "The strongest bonds set the cubic forces' share, which says little of a loosely held atom.", "The carriers' medians are weighted by the heat that each mode carries, and that of the free path needn't be the product of the other two. These medians follow whichever modes still carry the heat, so more scattering can raise them.", "Branches are counted from the lowest at each wavevector.", "The phonons' mesh has 3,375 wavevectors, and a listed mode's share of the heat is that of all its equivalent wavevectors together. The modes nearest Γ also stand for the longer waves that the mesh misses, so their shares, and those of the lowest frequencies, depend on the mesh.", "Tunnelling between branches is in the conductivity, and is left out of the shares of the heat and of the medians.", "Wavevectors q are in the reciprocal axes of the conventional cell.", "The remaining notes are on the crystal's structure and ground state.", "In an intermetallic compound, boride, carbide or silicide of a transition metal, the gap in r²SCAN can be too wide as well as too narrow."], "structure": {"cell": {"a": 6.202}, "sites": [["Mg", "4a", 0, 0, 0], ["Ti", "4c", 0.25, 0.25, 0.25], ["Rh", "4b", 0.5, 0.5, 0.5], ["Ga", "4d", 0.75, 0.75, 0.75]], "relaxed_in": "r²SCAN", "starting_structure": "a calculated one from the Open Quantum Materials Database"}, "values": {"conductivity_W_per_m_K": 4.5, "isotopically_pure_conductivity_W_per_m_K": 4.6, "conductivity_in_100_nm_grains_W_per_m_K": 3.9, "frequency_below_which_heat_is_carried_in_100_nm_grains_cm-1": {"50%": 90, "90%": 156}, "percent_of_heat_by_the_lowest_three_branches_in_100_nm_grains": 82, "lattice_thermal_diffusivity_mm2_per_s": 1.7, "isochoric_heat_capacity_MJ_per_m3_K": 2.71, "heat_carriers": {"median_free_path_nm": 11, "median_speed_km_per_s": 2.9, "median_lifetime_ps": 3.3, "percent_of_heat_capacity_that_carries_half_the_heat": 3.2}, "frequency_below_which_heat_is_carried_cm-1": {"50%": 88, "90%": 152}, "percent_of_heat_by_frequency_cm-1": {"0 to 40": 15, "40 to 60": 11, "60 to 80": 18, "80 to 100": 22, "100 to 120": 13, "120 to 140": 8, "140 to 160": 6, "160 to 180": 3, "over 180": 5}, "percent_of_heat_by_branch": {"1": 35, "2": 23, "3": 26, "4": 4, "5": 4, "6": 3, "7 to 12": 5}, "modes_that_carry_the_most_heat": [{"branch": 3, "at": "q = (1/15, 1/15, 1/15)", "equivalent_wavevectors": 8, "frequency_cm-1": 39, "speed_km_per_s": 6.2, "lifetime_ps": 11, "percent_of_heat": 2.9}, {"branch": 3, "at": "q = (1/5, 1/15, 1/15)", "equivalent_wavevectors": 24, "frequency_cm-1": 67, "speed_km_per_s": 5.6, "lifetime_ps": 6.3, "percent_of_heat": 2.9}, {"branch": 3, "at": "q = (2/15, 0, 0)", "equivalent_wavevectors": 6, "frequency_cm-1": 35, "speed_km_per_s": 4.8, "lifetime_ps": 17, "percent_of_heat": 2.0}, {"branch": 1, "at": "q = (1/5, 1/15, 1/15)", "equivalent_wavevectors": 24, "frequency_cm-1": 33, "speed_km_per_s": 3.7, "lifetime_ps": 9.2, "percent_of_heat": 1.9}, {"branch": 3, "at": "q = (2/15, 2/15, 0)", "equivalent_wavevectors": 12, "frequency_cm-1": 60, "speed_km_per_s": 5.6, "lifetime_ps": 7.4, "percent_of_heat": 1.9}, {"branch": 3, "at": "q = (4/15, 2/15, 0)", "equivalent_wavevectors": 24, "frequency_cm-1": 87, "speed_km_per_s": 4.9, "lifetime_ps": 4.8, "percent_of_heat": 1.5}, {"branch": 1, "at": "q = (1/3, 1/5, 1/15)", "equivalent_wavevectors": 48, "frequency_cm-1": 47, "speed_km_per_s": 3.5, "lifetime_ps": 4.6, "percent_of_heat": 1.5}, {"branch": 3, "at": "q = (1/5, 1/5, 1/15)", "equivalent_wavevectors": 24, "frequency_cm-1": 90, "speed_km_per_s": 5.0, "lifetime_ps": 4.3, "percent_of_heat": 1.5}], "heat_capacity_weighted_anharmonic_linewidth_percent_of_frequency": 2.6, "cubic_forces_at_classical_thermal_displacements_percent_of_harmonic": 18, "four_phonon_percent_of_heat_carrying_phonons_scattering": 12, "tunnelling_percent_of_conductivity": 8}, "ground_state": {"method": "r²SCAN", "program": "our DFT code", "energy_above_hull_meV_per_atom": 65, "magnetic_order": "none"}, "repeats": [{"of": "the phonons' Boltzmann equation", "report": ["Lattice thermal conductivity at 600 K: 4.54 W/(m K), as a mean over directions. phono3py solved the phonons' Boltzmann equation with three-phonon and isotope scattering, and FourPhonon's rates of four-phonon scattering. The force constants were fitted to the forces of VASP's r²SCAN in 84 randomly displaced supercells, with Born charges found by perturbation theory in our DFT code with r²SCAN. VASP repeated the displaced supercells, on our DFT code's structure, and its restoring forces differ by 0.7%. The whole fit was made again, to its forces alone.", "The heat capacity is 2.71 MJ/(m³ K). In displacements as large as classical thermal motion's, the cubic forces are 18% of the harmonic ones. The strongest bonds set that figure, which says little of a loosely held atom. Over all the modes, most of which carry little heat, the phonons' widths are on average 2.5% of their frequencies. Four-phonon collisions make 12% of the scattering of those that carry the heat.", "Half of the heat is carried by phonons below 87 cm⁻¹, and nine tenths below 152, in a spectrum that reaches 369 and whose widest gap runs from 263 to 307. Half is carried by free paths of over 11 nm, in modes that hold 3.1% of the heat capacity. Half is carried by phonons that are faster than 2.9 km/s, and half by those that live longer than 3.3 ps. These medians follow whichever modes still carry the heat, so more scattering can raise them.", "It would be 14% higher without four-phonon scattering, the same with one isotope of each element, and the same by relaxation times. Tunnelling between modes gives 8% of it, or 0.34 W/(m K), which is left out of the shares of the heat above. Our own correction for the longest sound waves, which phono3py's mesh samples poorly, gives 5% of it. In grains of 100 nm, whose walls scatter every phonon, it is 3.94 W/(m K), or 87% as much. That includes 0.32 W/(m K) of tunnelling, which was calculated again with the walls' scattering added to the modes' widths. Tunnelling isn't calculated again for the mean values without four-phonon scattering and with one isotope of each element, but is held at 0.34 W/(m K).", "Any Born charges are our DFT code's, and the same programs solved the Boltzmann equation for both."], "run_times": {"this_calculation": ["phono3py and FourPhonon, phonon Boltzmann transport with three-phonon scattering and randomly sampled four-phonon processes, after a fit of force constants to given forces (4 atoms, 3,375 three-phonon q-points): 87 s on 16 vCPUs (Intel Xeon)."]}}], "notes_on_the_results": {"notes": ["The conductivity would be 14% higher without four-phonon scattering, and unchanged in the relaxation-time approximation.", "Our own correction for the longest sound waves, which phono3py's mesh samples poorly, gives 5% of the conductivity.", "The grains' walls are taken to scatter every phonon. The conductivity in grains includes 0.32 W/(m K) of tunnelling, which was calculated again with the walls' scattering added to the modes' widths.", "Tunnelling isn't calculated again for the mean values without four-phonon scattering and with one isotope of each element, but is held at 0.34 W/(m K).", "By the fitted force constants, the lowest optical mode at Γ is 166 cm⁻¹, with 51% of its kinetic energy on Rh and 40% on Ga; and the lowest mode of the waves that double the cell, at X, is 95 cm⁻¹, moving the atoms mostly across the wavevector, with 41% of its kinetic energy on Ga, 34% on Rh and 16% on Mg. A mode can be low because its atoms are heavy, so these shares needn't show which atom is held most loosely.", "A separate calculation of its harmonic spectrum, by frozen waves, found no imaginary mode at its own wavevectors."]}, "run_times": {"this_property": ["Our DFT code, r²SCAN single point, 84 runs: from 9 s (16 atoms, 24 k-points) to 28 s (32 atoms, 18 k-points) on 4 vCPUs (AMD EPYC), summing to 24 min.", "Our DFT code, r²SCAN single point, 4 runs (32 atoms): from 11 s (24 k-points) to 21 s (36 k-points) on 16 vCPUs, summing to 71 s.", "Our DFT code, r²SCAN DFPT permittivity and Born charges with their ground state (4 atoms, 7×7×7 k-mesh, further k-points of its own for the field's response): 12 s on 4 vCPUs (AMD EPYC).", "phono3py and FourPhonon, phonon Boltzmann transport with three-phonon scattering and randomly sampled four-phonon processes, after a fit of force constants to given forces (4 atoms, 3,375 three-phonon q-points): 1.9 min on 16 vCPUs (AMD EPYC)."]}}